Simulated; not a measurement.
{"formula": "Ta2NbSe2S4", "space_group": "Cm", "property": "plasma frequency and Fermi velocity", "method": {"name": "r²SCAN+rVV10", "program": "The DFT code and BoltzTraP2 26.3.1", "known_error": "In our tests on 28 metals, its plasma frequencies missed the measured ones by 13% in the median and were mostly too high, most of all in the magnets Fe and FeSn, at 1.7 and 2.6 times the measured."}, "notes": ["BoltzTraP2 interpolated the bands from 436 irreducible k-points. The sums over the Fermi surface are at 300 K, without spin–orbit coupling. The plasma frequency is Drude's, unscreened. All electrons are taken to have one mean free path λ, which isn't calculated. Correlations that make electrons heavier are left out.", "These are the figures of the magnetic order that is given, and can change much with that order.", "The remaining notes are on the crystal's structure and ground state.", "r²SCAN+rVV10 can give a metal moments that are too large, or that the real one lacks, and can choose the wrong order."], "caution": "Some of these results are doubtful; see the notes after them.", "values": {"plasma_frequency_eV": 0.46, "rms_fermi_velocity_1e5_m_per_s": 0.94, "resistivity_times_mean_free_path_1e-16_ohm_m2": 258, "lowest_plasma_frequency_eV": 0.2, "highest_plasma_frequency_eV": 0.59, "resistivity_times_mean_free_path_along_best_axis_1e-16_ohm_m2": 144, "resistivity_times_mean_free_path_along_worst_axis_1e-16_ohm_m2": 924}, "structure": {"cell": {"a": 5.86, "b": 10.085, "c": 6.59, "beta": 106.95}, "sites": [["Ta", "4b", 0, 0.1649, 0], ["Nb", "2a", 0.4952, 0, 0.0012], ["Se", "4b", 0.2549, 0.3323, 0.2725], ["S", "2a", 0.0797, 0, 0.7527], ["S", "2a", 0.242, 0, 0.2467], ["S", "4b", 0.0871, 0.3323, 0.7606]], "relaxed_in": "r²SCAN+rVV10", "starting_structure": "a calculated one, made by putting other elements into a structure from the Materials Project or the Crystallography Open Database and relaxing it with the learned potential PET-OMat"}, "ground_state": {"method": "r²SCAN+rVV10", "program": "dft", "energy_above_hull_meV_per_atom": 12, "magnetic_order": "antiferromagnetic"}, "notes_on_the_results": {"notes": ["The plasma frequency is 0.59 eV along a, 0.48 along b and 0.20 normal to the ab plane, with a root mean square of 0.46. On their own k-mesh, these sums have 0.19 states per eV and atom at the Fermi level.", "The resistivity times λ is 144 × 10⁻¹⁶ Ω m² along a, 276 along b and 924 normal to the ab plane, with a harmonic mean of 258.", "In this method it has few carriers, whose number rests on a slight overlap of the bands, so these figures are only rough.", "The remaining notes are on the crystal's structure and ground state.", "Spin–orbit coupling takes the ground state's density of states at the Fermi level from 0.22 to 0.28 per eV per atom."]}, "run_times": {"this_property": ["r²SCAN+rVV10 single point with band energies, 5 runs (18 atoms, 252 k-points, spin-polarised): from 78 s (bands at 73 k-points) to 2.5 min (bands at 320 k-points) on 16 vCPUs (AMD EPYC), summing to 9.8 min.", "BoltzTraP2, band interpolation and Boltzmann transport, 3 runs (18 atoms): from 4 s (16 bands, 73 irreducible k-points) to 6 s (14 bands, 436 irreducible k-points) on 4 vCPUs, summing to 14 s.", "Together these used 2.6 vCPU-hours."]}}